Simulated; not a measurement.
{"formula": "Ca4GeN4", "space_group": "P2_1/c", "property": "point defect", "of": {"defect": "N vacancy", "site": ["N", "4e", 0.0884, 0.7466, 0.5144]}, "method": {"name": "HSE06 supercell at one k-point, with the atoms held where r²SCAN left them after a search in PBEsol, and corrected for its size", "program": "VASP 6.6.1, with our DFT code for the band gap and the permittivities, and pydefect 0.10.1 for the correction", "known_error": "Seven anion vacancies' levels were 0.5 eV from measured ones on average."}, "notes": ["The remaining notes are on the crystal's structure and ground state.", "The gap in r²SCAN is typically 20 to 30% too narrow, by our tests."], "caution": "Some of these results are doubtful; see the notes after them.", "values": {"host_band_gap_eV": 2.46, "stable_charges": [3, 2, 1, 0], "further_charges_may_be_stable": true, "transition_levels": [{"charges": "+3/+2", "above_valence_band_eV": 0.48, "below_conduction_band_eV": 1.98}, {"charges": "+2/+1", "above_valence_band_eV": 0.8, "below_conduction_band_eV": 1.66}, {"charges": "+1/0", "above_valence_band_eV": 2.43, "below_conduction_band_eV": 0.02, "kind": "shallow donor"}]}, "structure": {"cell": {"a": 9.232, "b": 6.027, "c": 11.107, "beta": 116.35}, "sites": [["Ca", "4e", 0.0476, 0.0766, 0.3793], ["Ca", "4e", 0.155, 0.0837, 0.1547], ["Ca", "4e", 0.3533, 0.656, 0.2303], ["Ca", "4e", 0.4222, 0.2443, 0.4557], ["Ge", "4e", 0.2304, 0.6405, 0.4473], ["N", "4e", 0.0884, 0.7466, 0.5144], ["N", "4e", 0.1643, 0.0846, 0.8135], ["N", "4e", 0.3024, 0.612, 0.8839], ["N", "4e", 0.4036, 0.5188, 0.6096]], "relaxed_in": "r²SCAN", "starting_structure": "a measured one from the Crystallography Open Database"}, "ground_state": {"method": "r²SCAN", "program": "our DFT code", "energy_above_hull_meV_per_atom": 0, "magnetic_order": "none"}, "notes_on_the_results": {"notes": ["Charges from +3 to +1 were calculated, in a supercell of 72 atoms whose images lie 11.0 Å apart. There, at one mean-value k-point, away from Γ, VASP relaxed nine defect structures with PBEsol, and then, with r²SCAN, the best at each charge that the defect held. A relaxation stops, often at its first step in the second functional, once it is predicted to gain under 4 meV more in the first or 8 meV in the second, and that gain is counted. One that runs out of steps may have up to 50 meV left. The size correction (after Kumagai and Oba) uses a static permittivity of 13.9 to 17.0 by axis. Of three sites it is on the one that is lowest at a charge of +3, by 0.15 and 0.17 eV in PBEsol. Its other charges were started only there, and on another site its levels may differ. Of the four sites that N has, only three were calculated.", "VASP then ran HSE06 on three of the defect's structures and on the perfect cell, with the atoms held. Those are the states that were stable in r²SCAN or might become so, and the hybrid hasn't tested any other charge. The valence-band top is the perfect cell's highest level, moved by r²SCAN's step from its k-point to the true top, and the gap of 2.5 eV is HSE06's by our DFT code.", "As the Fermi level rises through the gap, the defect's charge goes from +3 to +2, then +1, then 0. (+3/+2) lies 0.48 eV above the valence-band top and 1.98 eV below the conduction-band bottom. (+2/+1) lies 0.80 eV above the valence-band top and 1.66 eV below the conduction-band bottom. (+1/0) is shallow: no supercell had that charge, and a hydrogen-like model with a calculated band mass of 0.39 free-electron masses binds it by roughly 0.024 eV. No negative state was found to be stable in the gap.", "Counting from the valence-band top, the study from r²SCAN's energies, in the same gap, has (+3/+2) at 0.47 eV; (+2/+1) at 0.83 eV; (+1/0) shallow, about 0.024 eV from the conduction-band bottom by a hydrogen-like model.", "At a charge of +3, its nearest Ge (at first 1.88 Å away) moves about 0.25 Å outwards. At a charge of +2, with one unpaired electron and 72% of the atoms' spin on three N and one Ge, its nearest Ge (at first 1.88 Å away) moves about 0.05 Å outwards. At a charge of +1, its nearest Ge (at first 1.88 Å away) moves about 0.1 Å inwards.", "No run was made at a charge of 0, so a deeper state there isn't ruled out. No run was made at a negative charge, since the search stops where PBEsol shows no level of the defect's own for more electrons, so such a state isn't ruled out. No search was made for a distortion that traps its electron on the host's atoms, and one so light is taken to stay free.", "A shallow level's depth isn't the hybrid's own, since the model takes its mass and permittivity from the study in r²SCAN. HSE06 often makes so wide a gap too narrow, by a few tenths of an eV or, in the widest, by over 2 eV, so levels may lie further from one edge or both than is given, and one just inside the true gap may be missed."]}, "run_times": {"this_property": ["Our DFT code, r²SCAN single point (36 atoms, 16 k-points): 25 s on 4 vCPUs (Intel Xeon 6975P-C).", "Our DFT code, HSE06 single point (36 atoms, 16 k-points): 2.5 min on 32 vCPUs (Intel Xeon).", "Our DFT code, r²SCAN single point with band energies (36 atoms, 50 k-points, bands at 4 k-points): 47 s on 4 vCPUs (Intel Xeon 6975P-C).", "Our DFT code, r²SCAN DFPT Γ-point phonons, permittivity and Born charges with their ground state (36 atoms, 36 k-points, further k-points of its own for the field's response): 10 s on one H100 GPU.", "pydefect, finite-size charge corrections, 15 runs: 2 to 3 s each on 4 vCPUs, summing to 32 s.", "Its runs, timed or not, include those on the perfect crystal, and the semilocal search for the defect's structures."]}}